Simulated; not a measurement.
{"formula": "NbSe2", "space_group": "R3m", "property": "electric field gradients and quadrupole couplings", "method": {"name": "r²SCAN+rVV10", "program": "dft", "known_error": "In our tests on 74 crystals, none a known magnet or with a U, 83 quadrupole couplings lay typically 10% from the measured ones, but small ones can be far off, and in four salts with nearly degenerate d orbitals Fe's Mössbauer splittings were mostly 1.6 to 3 times too large."}, "notes": ["The gradients are for atoms at rest. Vzz is the tensor's principal value of largest size. A coupling is the size of eQVzz/h, for the isotope's tabulated quadrupole moment Q (Stone, IAEA, INDC(NDS)-0833, 2021). A site's number counts its element's sites in the structure's order.", "The gradients are those of the magnetic state, whose order, uneven filling of the orbitals or slight distortion can give a site a gradient or an asymmetry that the structure's symmetry forbids. Where it makes a site's atoms differ, the largest is given. An NQR line leaves out the hyperfine field of that order, which would split it.", "The remaining notes are on the crystal's structure and ground state.", "r²SCAN+rVV10 can give a metal moments that are too large, or that the real one lacks, and can choose the wrong order."], "caution": "Some of these results are doubtful; see the notes after them.", "values": {"sites": {"Nb": {"Vzz_1e21_V_per_m2": -7.84, "asymmetry": 0.0, "Vzz_axis": "along c", "isotope": "93Nb", "quadrupole_coupling_size_MHz": 60.7, "highest_NQR_line_MHz": 10.1}, "Se1": {"Vzz_1e21_V_per_m2": -6.24, "asymmetry": 0.0}, "Se2": {"Vzz_1e21_V_per_m2": -6.01, "asymmetry": 0.0}}}, "measured": ["Measured on NbSe2 (P63/mmc): quadrupole coupling 62 MHz (for Nb, roughly, for ⁹³Nb, above the charge-density-wave transition, by nuclear magnetic resonance)."], "structure": {"cell": {"a": 3.473, "c": 19.378}, "sites": [["Nb", "3a", 0, 0, 0], ["Se", "3a", 0, 0, 0.2474], ["Se", "3a", 0, 0, 0.4196]], "relaxed_in": "r²SCAN+rVV10", "starting_structure": "a measured one from the Crystallography Open Database"}, "ground_state": {"method": "r²SCAN+rVV10", "program": "dft", "energy_above_hull_meV_per_atom": 0, "magnetic_order": "ferromagnetic", "kind_of_order_is_decided_in_this_method": false}, "notes_on_the_results": {"notes": ["By Löwdin's projections, Nb's d orbitals hold 4.06 electrons, and dxy + dx²−y² − (dxz + dyz)/2 − dz² is −0.02, with z along the axis of Vzz. These counts move charge from anions to cations, so they compare only between sites with like neighbours, and to about 0.03 electron. A positive imbalance makes Vzz more positive, but uneven p orbitals, which aren't counted, often outweigh it.", "At Se1 and Se2, a coarser mesh of k-points may change the gradient by up to a quarter, or by 0.04 × 10²¹ V/m² where it is small.", "The remaining notes are on the crystal's structure and ground state.", "The magnetic order is undecided, since the lowest states are too close to rank with confidence.", "The gap depends on the order: in r²SCAN+rVV10 and on the same k-points, another state, with opposed spins and no net moment, has a gap of 0.26 eV."]}, "run_times": {"this_property": ["r²SCAN+rVV10 single point with electric field gradients, 2 runs (3 atoms, spin-polarised): 48 s (6,250 k-points) and 59 s (16,384 k-points) on 16 vCPUs (AMD EPYC).", "r²SCAN+rVV10 single point (3 atoms, 3,200 k-points, spin-polarised): 22 s on 16 vCPUs (AMD EPYC).", "Together these used 34 vCPU-minutes."]}}